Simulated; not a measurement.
{"formula": "Ta3CrB8", "space_group": "P6/mmm", "property": "plasma frequency and Fermi velocity", "method": {"name": "r²SCAN", "program": "The DFT code and BoltzTraP2 26.3.1", "known_error": "In our tests on 28 metals, its plasma frequencies missed the measured ones by 13% in the median and were mostly too high, most of all in the magnets Fe and FeSn, at 1.7 and 2.6 times the measured."}, "notes": ["BoltzTraP2 interpolated the bands from 507 irreducible k-points. The sums over the Fermi surface are at 300 K, without spin–orbit coupling. The plasma frequency is Drude's, unscreened. All electrons are taken to have one mean free path λ, which isn't calculated. Correlations that make electrons heavier are left out.", "These are the figures of the magnetic order that is given, and can change much with that order.", "The remaining notes are on the crystal's structure and ground state.", "r²SCAN puts the magnetic metals Cr, Fe and Co too low in energy beside many of their compounds, so one that has been made can seem unstable, most of all where that element is among its competing phases.", "r²SCAN can give a metal moments that are too large, or that the real one lacks, and can choose the wrong order."], "caution": "The crystal's structure or ground state is in some doubt; see the notes after the results.", "structure": {"cell": {"a": 3.072, "c": 12.985}, "sites": [["Ta", "1a", 0, 0, 0], ["Ta", "2e", 0, 0, 0.2532], ["Cr", "1b", 0, 0, 0.5], ["B", "4h", "1/3", "2/3", 0.1275], ["B", "4h", "1/3", "2/3", 0.3832]], "relaxed_in": "r²SCAN", "starting_structure": "a calculated one, made by putting other elements into a structure from the Materials Project or the Crystallography Open Database and relaxing it with the learned potential PET-OMat"}, "values": {"plasma_frequency_eV": 5.33, "rms_fermi_velocity_1e5_m_per_s": 6.64, "resistivity_times_mean_free_path_1e-16_ohm_m2": 12.2, "lowest_plasma_frequency_eV": 4.1, "highest_plasma_frequency_eV": 5.85, "resistivity_times_mean_free_path_along_best_axis_1e-16_ohm_m2": 10.2, "resistivity_times_mean_free_path_along_worst_axis_1e-16_ohm_m2": 19.7}, "ground_state": {"method": "r²SCAN", "program": "dft", "energy_above_hull_meV_per_atom": 48, "magnetic_order": "antiferromagnetic", "kind_of_order_is_decided_in_this_method": false}, "notes_on_the_results": {"notes": ["The plasma frequency is 5.85 eV in the ab plane and 4.10 along c, with a root mean square of 5.33. On their own k-mesh, these sums have 0.22 states per eV and atom at the Fermi level.", "The resistivity times λ is 10.2 × 10⁻¹⁶ Ω m² in the ab plane and 19.7 along c, with a harmonic mean of 12.2.", "The remaining notes are on the crystal's structure and ground state.", "The magnetic order is undecided, since the lowest states are too close to rank with confidence."]}, "run_times": {"this_property": ["r²SCAN single point with band energies, 7 runs (24 atoms, 512 k-points, spin-polarised): from 23 s (bands at 54 k-points) to 62 s (bands at 320 k-points) on 16 vCPUs (AMD EPYC), summing to 5.4 min.", "BoltzTraP2, band interpolation and Boltzmann transport, 4 runs (24 atoms, 30 bands): from 18 s (54 irreducible k-points) to 24 s (507 irreducible k-points) on 4 vCPUs (Intel Xeon), summing to 82 s.", "Together these used 92 vCPU-minutes."]}}